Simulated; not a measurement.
{"formula": "Ti4GaAl3", "space_group": "Pmmm", "property": "magnetic moments under pressure", "method": {"name": "r²SCAN, from cells of slightly less and more volume with the shape and atoms relaxed, at 0 K", "program": "dft", "known_error": "In our tests of r²SCAN on three strongly magnetic metals, the net moment's fall with pressure was within 12% of the measured one in two of them, but three times too small in YFe₂, and in 29 crystals whose d ln m/d ln V was 1 or more, another meta-GGA found no magnetic order in half, and typically differed by a factor of two in the rest."}, "caution": "The crystal's structure or ground state is in some doubt; see the notes after the results.", "values": {"log_moment_slope_with_log_volume": 7.84, "hydrostatic_bulk_modulus_GPa": 119}, "structure": {"cell": {"a": 3.959, "b": 4.049, "c": 7.939}, "sites": [["Ti", "1a", 0, 0, 0], ["Ti", "1c", 0, 0, 0.5], ["Ti", "2s", 0.5, 0, 0.248], ["Ga", "1f", 0.5, 0.5, 0], ["Al", "1h", 0.5, 0.5, 0.5], ["Al", "2r", 0, 0.5, 0.2514]], "relaxed_in": "r²SCAN", "starting_structure": "a guess, made by putting other elements into another crystal's structure, and relaxing or resizing it with learned potentials"}, "ground_state": {"method": "r²SCAN", "program": "dft", "energy_above_hull_meV_per_atom": 6, "magnetic_order": "antiferromagnetic"}, "notes_on_the_results": {"notes": ["With 2% less and more volume (steps of 0.02 in ln V), and the shape and atoms relaxed, in the same magnetic order, the pressure changes by +2.48 and −2.29 GPa, which is a bulk modulus of 119 GPa. Each 1% of volume changes a by 0.31%, b by 0.36% and c by 0.33%.", "The integral of the spin density's size, which is 0.14 μB per atom, changes by −17.18% when squeezed and by +14.19% when stretched, so d ln m/d ln V is 7.84.", "The remaining notes are on the crystal's structure and ground state.", "DFT often gives a metal weak moments that the real one lacks, so this one's may not be real."]}, "run_times": {"this_property": ["r²SCAN relaxation in a fixed cell, 6 runs (16 atoms, 392 k-points, spin-polarised): from 41 s to 2.4 min (both of those: 2 steps) on 16 vCPUs (Intel Xeon), summing to 8.8 min."]}}